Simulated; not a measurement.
{"formula": "BiMnRhO6", "space_group": "P4_2nm", "property": "band gap", "method": {"name": "HSE06, without phonons or spin–orbit coupling", "program": "dft", "known_error": "In our tests on 44 magnetic insulators of 3d metals, HSE06 missed the measured gap, mostly an edge of absorption, by 0.7 eV on average, and was usually too wide."}, "notes": ["The least direct gap is taken within one spin.", "Spin–orbit coupling, which is left out, may narrow or close this gap.", "In our tests on 266 insulators with bismuth, it took 0.45 eV off the gap in the median, and up to 1.7.", "HSE06's band edges were sought on its k-mesh, at points where the ground state's bands lie at or near their edges, and where its own levels pointed to a narrower gap. So a place that symmetry doesn't fix is usually taken from those bands, and is only rough.", "HSE06 with spin–orbit coupling isn't set up here for magnets.", "Coordinates of k are in the reciprocal axes of the conventional cell.", "The remaining notes are on the crystal's structure and ground state.", "r²SCAN+U can choose the wrong magnetic order, or give one to a crystal that really has none."], "caution": "Some of these results are doubtful; see the notes after them.", "structure": {"cell": {"a": 4.656, "c": 9.428}, "sites": [["Bi", "2a", 0, 0, 0], ["Mn", "2a", 0, 0, 0.3328], ["Rh", "2a", 0, 0, 0.6678], ["O", "4c", 0.179, 0.179, 0.4942], ["O", "4c", 0.2019, 0.2019, 0.825], ["O", "4c", 0.198, 0.198, 0.1776]], "relaxed_in": "r²SCAN+U (U = 1.7 eV on Mn)", "starting_structure": "a calculated one from the Alexandria database"}, "values": {"band_gap_eV": 0.5, "gap_type": "between opposite spins", "valence_top_at": "A", "conduction_bottom_at": "near k = (0.25, 0.25, 0)", "least_direct_gap_eV": 0.61, "least_direct_gap_at": "near k = (0.5, 0.5, 0.3)", "band_gap_with_spin_orbit_eV": null, "sizes_of_the_largest_moments_within_atomic_spheres_μB": {"Mn": 2.73}}, "ground_state": {"method": "r²SCAN+U", "program": "dft", "energy_above_hull_meV_per_atom": 114, "band_gap_eV": 0.0, "band_gap_with_spin_orbit_eV": 0.0, "magnetic_order": "ferromagnetic"}, "notes_on_the_results": {"notes": ["The valence top is in the minority spin, and the conduction bottom in the other.", "HSE06 can hold up moments and open a false gap in a compound of a 4d or 5d metal that is really a metal, as many ruthenates and molybdates are.", "The structure was relaxed as a metal's, since r²SCAN+U leaves it no gap.", "The remaining notes are on the crystal's structure and ground state.", "The crystal comes out as a metal with its U, which suits insulators: a U favours moments, and an order of charges or orbitals that would open a gap can be missed."]}, "run_times": {"this_property": ["HSE06 single point with band energies, 42 runs (18 atoms, 64 k-points, spin-polarised): from 45 s (bands at 6 k-points) to 3.1 min (bands at 5 k-points) on 16 vCPUs, summing to 70 min.", "PBEsol+U single point, 6 runs (18 atoms, 16 k-points, spin-polarised): 15 to 19 s each on 4 vCPUs (Intel Xeon), summing to 1.7 min.", "PBEsol+U search for the lowest filling of the orbitals (18 atoms, 16 k-points, spin-polarised, light settings): 4.5 min on 4 vCPUs (Intel Xeon).", "Together these used 19 vCPU-hours."]}}